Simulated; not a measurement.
{"formula": "Ca5P4", "space_group": "Cmce", "property": "effective masses", "method": {"name": "r²SCAN without spin–orbit coupling or phonons, as the bare bands' conductivity masses, averaged over each edge's carriers at 300 K", "program": "The DFT code and BoltzTraP2 26.3.1", "known_error": "In our tests against HSE06 with spin–orbit coupling, r²SCAN's mean masses were 8% off for the electrons of 12 semiconductors and 13% off for the holes of nine, which were mostly too light."}, "notes": ["A carrier's mass is the harmonic mean over directions.", "The distance to the next band is the least at one k-point, among the states within 0.1 eV of the edge.", "Coordinates of k are in the reciprocal axes of the conventional cell."], "values": {"electron_mass_mₑ": 0.97, "electron_masses_by_direction_mₑ": {"along c": 0.61, "along b": 0.71, "along a": 26}, "electron_density_of_states_mass_mₑ": 6.0, "effective_density_of_conduction_states_at_300_K_per_cm3": 3.7e+20, "conduction_bottom_at": "zone-boundary point k = (0, 0, 0.5)", "distance_to_the_next_conduction_band_eV": 0.0, "hole_mass_mₑ": 0.76, "hole_masses_by_direction_mₑ": {"along c": 0.45, "along b": 0.68, "along a": 4.6}, "hole_density_of_states_mass_mₑ": 1.0, "effective_density_of_valence_states_at_300_K_per_cm3": 2.7e+19, "valence_top_at": "zone-boundary point k = (1, 0, 0)", "distance_to_the_next_valence_band_eV": 0.3}, "structure": {"cell": {"a": 14.908, "b": 7.499, "c": 7.533}, "sites": [["Ca", "4a", 0, 0, 0], ["Ca", "16g", 0.147, 0.1688, 0.3364], ["P", "8d", 0.1962, 0, 0], ["P", "8f", 0, 0.1076, 0.6073]], "relaxed_in": "r²SCAN", "starting_structure": "a calculated one from the Open Quantum Materials Database"}, "ground_state": {"method": "r²SCAN", "program": "dft", "energy_above_hull_meV_per_atom": 0, "magnetic_order": "none"}, "notes_on_the_results": {"notes": ["Two bands meet at the conduction bottom, to within 5 meV.", "The remaining notes are on the crystal's structure and ground state.", "At its size, the gap in r²SCAN is typically 20 to 40% too narrow, by our tests, and can be under half the real one."]}, "run_times": {"this_property": ["r²SCAN single point with band energies, 6 runs (18 atoms, 72 k-points): from 12 s (bands at 36 k-points) to 32 s (bands at 320 k-points) on 16 vCPUs (AMD EPYC), summing to 2.1 min.", "BoltzTraP2, band interpolation and Boltzmann transport (18 atoms, 4 bands, 716 irreducible k-points): 17 s on 4 vCPUs (AMD EPYC).", "Together these used 35 vCPU-minutes."]}}